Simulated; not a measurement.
{"formula": "MgCdTe2", "space_group": "I-42d", "property": "point defect", "of": {"defect": "interstitial H"}, "method": {"name": "HSE06 supercell at one k-point, with the atoms held where r²SCAN+rVV10 left them after a search in PBEsol, and corrected for its size", "program": "VASP 6.6.1, with our DFT code for the band gap and the permittivities, and pydefect 0.10.1 for the correction", "known_error": "Hydrogen's levels were 0.09 eV from measured ones on average in eight semiconductors."}, "notes": ["Charges from +1 to −1 were calculated, in a supercell of 48 atoms whose images lie 12.1 Å apart. There, at one mean-value k-point, away from Γ, VASP relaxed ten defect structures with PBEsol, and then, with r²SCAN+rVV10, the best at each charge that the defect held. A relaxation stops, often at its first step in the second functional, once it is predicted to gain under 4 meV more in the first or 8 meV in the second, and that gain is counted. One that runs out of steps may have up to 50 meV left. The size correction (after Kumagai and Oba) uses a static permittivity of 8.6 to 8.7 by axis.", "Only its likeliest places were calculated, so a lower one may have been missed. Only the nearest neighbours are listed, so longer bonds may be left out.", "The remaining notes are on the crystal's structure and ground state.", "The gap in r²SCAN+rVV10 is typically 20 to 30% too narrow, by our tests.", "With spin–orbit coupling a gap in r²SCAN+rVV10 is usually too narrow, so it needn't be nearer the real one than the gap without."], "caution": "Some of these results are doubtful; see the notes after them.", "structure": {"cell": {"a": 6.471, "c": 12.977}, "sites": [["Mg", "4a", 0, 0, 0], ["Cd", "4b", 0, 0, 0.5], ["Te", "8d", 0.2441, 0.25, 0.125]], "relaxed_in": "r²SCAN+rVV10", "starting_structure": "a calculated one from the Materials Project"}, "values": {"host_band_gap_eV": 2.45, "stable_charges": [1, -1], "transition_levels": [{"charges": "+1/-1", "above_valence_band_eV": 1.33, "below_conduction_band_eV": 1.12}]}, "ground_state": {"method": "r²SCAN+rVV10", "program": "our DFT code", "energy_above_hull_meV_per_atom": 3, "magnetic_order": "none"}, "notes_on_the_results": {"notes": ["VASP then ran HSE06 on four of the defect's structures and on the perfect cell, with the atoms held. Those are the states that were stable in r²SCAN or might become so, and the hybrid hasn't tested any other charge. The valence-band top is the perfect cell's highest level, moved by r²SCAN's step from its k-point to the true top, and the gap of 2.5 eV is HSE06's by our DFT code. These values leave out spin–orbit coupling, which narrows the ground state's gap by 0.26 eV.", "As the Fermi level rises through the gap, the defect's charge goes from +1 to −1. (+1/−1) lies 1.33 eV above the valence-band top and 1.12 eV below the conduction-band bottom. It takes more than one electron at once (negative U), and there the charge 0 lies 0.51 eV higher.", "Counting from the valence-band top, the study from r²SCAN+rVV10's energies, in the same gap, has (+1/−1) at 1.19 eV.", "At a charge of +1, it has 1 Te at 1.68 Å. At a charge of −1, it has 2 Mg at 1.91 Å, and 2 Mg atoms have moved 0.7 Å towards it.", "HSE06 often makes so wide a gap too narrow, by a few tenths of an eV or, in the widest, by over 2 eV, so levels may lie further from one edge or both than is given, and one just inside the true gap may be missed."]}, "run_times": {"this_property": ["Our DFT code, r²SCAN single point, 2 runs (8 atoms): 8 s (32 k-points) and 11 s (147 k-points) on 4 vCPUs (AMD EPYC).", "Our DFT code, r²SCAN single point with band energies, 3 runs (8 atoms): from 6 s (32 k-points, bands at 3 k-points) to 11 s (32 k-points, bands at 39 k-points) on 4 vCPUs (AMD EPYC), summing to 27 s.", "Our DFT code, HSE06 single point (8 atoms, 32 k-points): 25 s on 16 vCPUs (AMD EPYC).", "Our DFT code, r²SCAN DFPT Γ-point phonons, permittivity and Born charges with their ground state (8 atoms, 75 k-points, further k-points of its own for the field's response): 50 s on 16 vCPUs (AMD EPYC).", "pydefect, finite-size charge corrections, 19 runs: 2 to 3 s each on 4 vCPUs, summing to 39 s.", "Its runs, timed or not, include those on the perfect crystal, and the semilocal search for the defect's structures."]}}